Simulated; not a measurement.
{"formula": "Ag2HgSiTeS3", "space_group": "Cm", "property": "surface energy and band edges", "of": {"face": "(0 0 1)", "terminations": ["half a plane of Ag, with 2 S at 1.41 Å beneath it as cut", "half a plane of Ag, with Te at 1.45 Å beneath it as cut"]}, "method": {"name": "r²SCAN+rVV10 on a slab", "program": "dft"}, "notes": ["The cut leaves half of one plane on each side, and a face that ends in a whole plane can have very different values.", "The cut breaks 9.2 Ag–S (2.51 to 2.57 Å) and 3.1 Ag–Te (2.85 Å) bonds per nm², besides 3.1 Ag–Ag (3.16 Å) contacts, for the two new faces together.", "The slab's two sides differ, so its energy and stress are their means, and any pair of numbers is in the order of the terminations.", "The slab is bare and stoichiometric. A learned potential (PET-OMat) chose its cut.", "The values leave out spin–orbit coupling.", "The remaining notes are on the crystal's structure and ground state.", "r²SCAN+rVV10 puts Cu's and Ag's filled d levels too high, so such a compound's gap is typically 0.6 to 1.1 eV too narrow, and can close."], "caution": "Some of these results are doubtful; see the notes after them.", "values": {"mean_surface_energy_J_per_m2": null, "ionisation_energy_eV": null, "electron_affinity_eV": null}, "structure": {"cell": {"a": 8.231, "b": 7.89, "c": 7.065, "beta": 124.13}, "sites": [["Ag", "4b", 0, 0.2003, 0], ["Hg", "2a", 0.4474, 0, 0.4881], ["Si", "2a", 0.9356, 0, 0.4558], ["Te", "2a", 0.3026, 0, 0.7521], ["S", "2a", 0.8252, 0, 0.6646], ["S", "4b", 0.3562, 0.2822, 0.2413]], "relaxed_in": "r²SCAN+rVV10", "starting_structure": "a calculated one from the Open Quantum Materials Database", "slab": {"atoms": 32, "thickness_A": 23.4, "surface_cell": {"a": 5.7, "b": 5.7, "gamma": 92.4}}}, "ground_state": {"method": "r²SCAN+rVV10", "program": "dft", "energy_above_hull_meV_per_atom": 68, "magnetic_order": "none"}, "notes_on_the_results": {"notes": ["As cut, the slab has an electric field inside, from a polar cut or from charge that passes between its sides, and it wasn't relaxed. Another termination of this face needn't have one. Such a field tilts a slab's levels, and makes its energy depend on its thickness. So its figures are unreliable, and none is given as a value."], "on_the_method": {"known_error": "None applies, since it gives no value."}}, "run_times": {"this_property": ["The learned potential PET-OMat, first guess at the structure, which DFT may not use (8 atoms): 9 s on 4 vCPUs (Intel Xeon).", "The learned potential PET-OMat, screening and relaxations of candidate slabs, 4 runs (at most 128 atoms): from 98 s (1 face) to 5.9 min (13 faces) on 16 vCPUs, summing to 11 min.", "r²SCAN+rVV10 single point, 21 runs: from 16 s (16 atoms, 84 k-points) to 5.9 min (96 atoms, 30 k-points, cell with vacuum) on 16 vCPUs (AMD EPYC), summing to 36 min.", "r²SCAN+rVV10 single point, 3 runs: from 19 s (8 atoms, 150 k-points) to 45 s (16 atoms, 84 k-points) on 4 vCPUs, summing to 91 s.", "r²SCAN+rVV10 relaxation in a fixed cell, 3 runs (12 k-points, cell with vacuum): from 2.2 min (48 atoms, 10 steps) to 3.7 min (64 atoms, 9 steps) on 16 vCPUs (AMD EPYC), summing to 8.2 min.", "r²SCAN+rVV10 single point with band energies (64 atoms, 12 k-points, bands at 17 k-points, cell with vacuum): 2.1 min on 16 vCPUs (AMD EPYC).", "r²SCAN+rVV10 single point with band energies, 2 runs (8 atoms, bands at 1 k-point): 9 s (75 k-points) and 12 s (100 k-points) on 4 vCPUs (AMD EPYC).", "HSE06 single point with band energies (8 atoms, 75 k-points, bands at 3 k-points): 24 s on 16 vCPUs (AMD EPYC).", "HSE06 single point (48 atoms, 6 k-points, cell with vacuum): 2.7 min on 16 vCPUs (AMD EPYC).", "Together these used 16 vCPU-hours.", "These runs were for 6 cuts of its faces together."]}}